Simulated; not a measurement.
{"series": "Core levels of the products of the adsorption of compounds of Hf on Ru(0001), with a full layer of H in fcc hollows", "what_changes": "the ligands", "about": "These values are gathered from the members' own records, and the series may have further members that aren't given here. A pair of members is compared in the methods that have both. The methods disagree on it if two put it in opposite orders, each by more than any stated margin, and it's otherwise too close to tell if one is within that margin. Signs are counted likewise. A percentage is null where the mean size is within the margin. Agreement between methods doesn't show that they're right.", "quantities": [{"quantity": "Hf 4f7/2 binding energy from the Fermi level, in eV", "methods_and_checks": ["Plane-wave PAW DFT in VASP 6.6.1, as the difference of total energies with and without a core hole, corrected on a surface for the hole's periodic images. Each functional takes the same structure, which r²SCAN+rVV10 in our DFT code relaxed, mostly from a learned potential's proposal. Each element's binding energies are tied to one measured line, so the functionals' agreement on their size shows little, and it's their changes between members that test them. The runs have a frozen core, and on our test molecules r²SCAN's 2p shifts of Al, Si, P and S were on average 6 to 7% larger than all-electron PySCF's, by up to 0.6 eV, and some metals' were off by as large a share or more. A small shift whose initial- and final-state parts nearly cancel can be off by a larger one. A member with unlike atoms of an element gives the sort that its note names. Unless the quantity names an element, that atom can be of another element from one member to the next, as the one that binds comes first. Outside metals each face has its own zero, its vacuum level, so a change of binding energy between faces includes that of their potentials, and spectra wouldn't show it as it stands. Members can differ in their site and coverage, and their own records have the known errors."], "members": [{"member": "Hf(OEt)4", "note": "4f7/2 of Hf in C8H21HfO4, bonded to 4 O, and to 3 Ru of the surface; its sort is unchecked against measurements", "r²SCAN": 15.53, "RPBE": 15.4, "PBEsol": 15.27}, {"member": "HfCp(NMe2)3", "note": "4f7/2 of Hf in C11H24HfN3 (which has no bond to the surface), bonded to 3 N and 5 C; its own record has a doubt; its sort is unchecked against measurements. With a hole in every cell the work function is under 2 eV, so the species probably draws too many electrons.", "r²SCAN": 16.58, "RPBE": 16.41, "PBEsol": 16.23}, {"member": "Hf(NEtMe)4", "note": "4f7/2 of Hf in C12H33HfN4 (which has no bond to the surface), bonded to 4 N; its own record has a doubt; its sort is unchecked against measurements", "r²SCAN": 16.25, "RPBE": 16.11, "PBEsol": 15.91}, {"member": "Hf(NEt2)4", "note": "4f7/2 of Hf in C16H41HfN4 (which has no bond to the surface), bonded to 4 N; its own record has a doubt; its sort is unchecked against measurements", "r²SCAN": 16.07, "RPBE": 15.92, "PBEsol": 15.74}], "agreement": {"margin": 0.1, "all methods": {"on_each_member's_sign": {"agree": 4, "disagree": 0}, "on_each_pair's_order": {"agree": 6, "disagree": 0}}, "RPBE against r²SCAN": {"on_each_member's_sign": {"agree": 4, "disagree": 0}, "on_each_pair's_order": {"agree": 6, "disagree": 0}, "mean_difference": -0.147, "mean_absolute_difference_as_percent_of_the_mean_size": 0.9, "mean_absolute_difference_in_changes_between_members_as_percent_of_their_mean_size": 3.9}, "PBEsol against r²SCAN": {"on_each_member's_sign": {"agree": 4, "disagree": 0}, "on_each_pair's_order": {"agree": 6, "disagree": 0}, "mean_difference": -0.32, "mean_absolute_difference_as_percent_of_the_mean_size": 2.0, "mean_absolute_difference_in_changes_between_members_as_percent_of_their_mean_size": 8.4}}}, {"quantity": "shift of the named atom's line from the free molecule's, in eV", "methods_and_checks": ["Plane-wave PAW DFT in VASP 6.6.1, as the difference of total energies with and without a core hole, corrected on a surface for the hole's periodic images. Each functional takes the same structure, which r²SCAN+rVV10 in our DFT code relaxed, mostly from a learned potential's proposal. Each element's binding energies are tied to one measured line, so the functionals' agreement on their size shows little, and it's their changes between members that test them. The runs have a frozen core, and on our test molecules r²SCAN's 2p shifts of Al, Si, P and S were on average 6 to 7% larger than all-electron PySCF's, by up to 0.6 eV, and some metals' were off by as large a share or more. A small shift whose initial- and final-state parts nearly cancel can be off by a larger one. A member with unlike atoms of an element gives the sort that its note names. Unless the quantity names an element, that atom can be of another element from one member to the next, as the one that binds comes first. Outside metals each face has its own zero, its vacuum level, so a change of binding energy between faces includes that of their potentials, and spectra wouldn't show it as it stands. Members can differ in their site and coverage, and their own records have the known errors."], "members": [{"member": "Hf(OEt)4", "note": "4f7/2 of Hf in C8H21HfO4, bonded to 4 O, and to 3 Ru of the surface; counted from free Hf(OEt)4's Hf bonded to 4 O; its sort is unchecked against measurements", "r²SCAN": -0.82, "RPBE": -0.83, "PBEsol": -0.74}, {"member": "HfCp(NMe2)3", "note": "4f7/2 of Hf in C11H24HfN3 (which has no bond to the surface), bonded to 3 N and 5 C; counted from free HfCp(NMe2)3's Hf bonded to 3 N and 5 C; its own record has a doubt; its sort is unchecked against measurements. With a hole in every cell the work function is under 2 eV, so the species probably draws too many electrons.", "r²SCAN": 1.13, "RPBE": 1.01, "PBEsol": 1.09}, {"member": "Hf(NEtMe)4", "note": "4f7/2 of Hf in C12H33HfN4 (which has no bond to the surface), bonded to 4 N; counted from free Hf(NEtMe)4's Hf bonded to 4 N; its own record has a doubt; its sort is unchecked against measurements", "r²SCAN": 1.11, "RPBE": 1.01, "PBEsol": 1.08}, {"member": "Hf(NEt2)4", "note": "4f7/2 of Hf in C16H41HfN4 (which has no bond to the surface), bonded to 4 N; counted from free Hf(NEt2)4's Hf bonded to 4 N; its own record has a doubt; its sort is unchecked against measurements", "r²SCAN": 1.02, "RPBE": 0.91, "PBEsol": 0.99}], "agreement": {"margin": 0.1, "all methods": {"on_each_member's_sign": {"agree": 4, "disagree": 0}, "on_each_pair's_order": {"agree": 3, "disagree": 0, "too_close_to_tell": 3}}, "RPBE against r²SCAN": {"on_each_member's_sign": {"agree": 4, "disagree": 0}, "on_each_pair's_order": {"agree": 3, "disagree": 0, "too_close_to_tell": 3}, "mean_difference": -0.085, "mean_absolute_difference_as_percent_of_the_mean_size": 8.3, "mean_absolute_difference_in_changes_between_members_as_percent_of_their_mean_size": 5.7}, "PBEsol against r²SCAN": {"on_each_member's_sign": {"agree": 4, "disagree": 0}, "on_each_pair's_order": {"agree": 3, "disagree": 0, "too_close_to_tell": 3}, "mean_difference": -0.005, "mean_absolute_difference_as_percent_of_the_mean_size": 4.4, "mean_absolute_difference_in_changes_between_members_as_percent_of_their_mean_size": 6.1}}}, {"quantity": "C 1s binding energy from the Fermi level, in eV", "methods_and_checks": ["Plane-wave PAW DFT in VASP 6.6.1, as the difference of total energies with and without a core hole, corrected on a surface for the hole's periodic images. Each functional takes the same structure, which r²SCAN+rVV10 in our DFT code relaxed, mostly from a learned potential's proposal. Each element's binding energies are tied to one measured line, so the functionals' agreement on their size shows little, and it's their changes between members that test them. The runs have a frozen core, and on our test molecules r²SCAN's 2p shifts of Al, Si, P and S were on average 6 to 7% larger than all-electron PySCF's, by up to 0.6 eV, and some metals' were off by as large a share or more. A small shift whose initial- and final-state parts nearly cancel can be off by a larger one. A member with unlike atoms of an element gives the sort that its note names. Unless the quantity names an element, that atom can be of another element from one member to the next, as the one that binds comes first. Outside metals each face has its own zero, its vacuum level, so a change of binding energy between faces includes that of their potentials, and spectra wouldn't show it as it stands. Members can differ in their site and coverage, and their own records have the known errors."], "members": [{"member": "Hf(OEt)4", "note": "1s of C in C8H21HfO4, bonded to 2 H, O and C; the mean of 3 at 286.00 and 1 at 286.50 in r²SCAN; its sort is unchecked against measurements", "r²SCAN": 286.12, "RPBE": 286.13, "PBEsol": 286.08}, {"member": "HfCp(NMe2)3", "note": "1s of C in C11H24HfN3 (which has no bond to the surface), bonded to 3 H and N; the mean of 1 at 286.44 and 5 at 287.28 in r²SCAN; its own record has a doubt; its sort is unchecked against measurements. With a hole in every cell the work function is under 2 eV, so the species probably draws too many electrons.", "r²SCAN": 287.14, "RPBE": 286.95, "PBEsol": 286.98}, {"member": "Hf(NEtMe)4", "note": "1s of C in C12H33HfN4 (which has no bond to the surface), bonded to 3 H and N; the mean of 1 at 285.86 and 3 at 287.15 in r²SCAN; its own record has a doubt; its sort is unchecked against measurements. With a hole in every cell the work function is under 2 eV, so the species probably draws too many electrons.", "r²SCAN": 286.83, "RPBE": 286.71, "PBEsol": 286.68}, {"member": "Hf(NEt2)4", "note": "1s of C in C16H41HfN4 (which has no bond to the surface), bonded to 2 H, N and C; the mean of 5 at 286.67 and 3 at 286.95 in r²SCAN; its own record has a doubt; its sort is unchecked against measurements. With a hole in every cell the work function is under 2 eV, so the species probably draws too many electrons.", "r²SCAN": 286.77, "RPBE": 286.76, "PBEsol": 286.66}], "agreement": {"margin": 0.1, "all methods": {"on_each_member's_sign": {"agree": 4, "disagree": 0}, "on_each_pair's_order": {"agree": 5, "disagree": 0, "too_close_to_tell": 1}}, "RPBE against r²SCAN": {"on_each_member's_sign": {"agree": 4, "disagree": 0}, "on_each_pair's_order": {"agree": 5, "disagree": 0, "too_close_to_tell": 1}, "mean_difference": -0.0775, "mean_absolute_difference_as_percent_of_the_mean_size": 0.0, "mean_absolute_difference_in_changes_between_members_as_percent_of_their_mean_size": 22.8}, "PBEsol against r²SCAN": {"on_each_member's_sign": {"agree": 4, "disagree": 0}, "on_each_pair's_order": {"agree": 5, "disagree": 0, "too_close_to_tell": 1}, "mean_difference": -0.115, "mean_absolute_difference_as_percent_of_the_mean_size": 0.0, "mean_absolute_difference_in_changes_between_members_as_percent_of_their_mean_size": 12.8}}}, {"quantity": "shift from the substrate's own line, of a surface atom that the species has changed, in eV", "methods_and_checks": ["Plane-wave PAW DFT in VASP 6.6.1, as the difference of total energies with and without a core hole, corrected on a surface for the hole's periodic images. Each functional takes the same structure, which r²SCAN+rVV10 in our DFT code relaxed, mostly from a learned potential's proposal. Each element's binding energies are tied to one measured line, so the functionals' agreement on their size shows little, and it's their changes between members that test them. The runs have a frozen core, and on our test molecules r²SCAN's 2p shifts of Al, Si, P and S were on average 6 to 7% larger than all-electron PySCF's, by up to 0.6 eV, and some metals' were off by as large a share or more. A small shift whose initial- and final-state parts nearly cancel can be off by a larger one. A member with unlike atoms of an element gives the sort that its note names. Unless the quantity names an element, that atom can be of another element from one member to the next, as the one that binds comes first. Outside metals each face has its own zero, its vacuum level, so a change of binding energy between faces includes that of their potentials, and spectra wouldn't show it as it stands. Members can differ in their site and coverage, and their own records have the known errors."], "members": [{"member": "Hf(OEt)4", "note": "3d5/2 of surface Ru bonded to 2 H and 9 Ru, and to Hf of the species; its sort is unchecked against measurements", "r²SCAN": -0.31, "RPBE": -0.29, "PBEsol": -0.31}, {"member": "HfCp(NMe2)3", "note": "3d5/2 of surface Ru bonded to 2 H and 9 Ru; its sort is unchecked against measurements", "r²SCAN": -0.28, "RPBE": -0.27, "PBEsol": -0.27}, {"member": "Hf(NEtMe)4", "note": "3d5/2 of surface Ru bonded to 2 H and 9 Ru; its sort is unchecked against measurements", "r²SCAN": -0.27, "RPBE": -0.26, "PBEsol": -0.26}, {"member": "Hf(NEt2)4", "note": "3d5/2 of surface Ru bonded to 2 H and 9 Ru; its sort is unchecked against measurements", "r²SCAN": -0.28, "RPBE": -0.27, "PBEsol": -0.27}], "agreement": {"margin": 0.1, "all methods": {"on_each_member's_sign": {"agree": 4, "disagree": 0}, "on_each_pair's_order": {"agree": 0, "disagree": 0, "too_close_to_tell": 6}}, "RPBE against r²SCAN": {"on_each_member's_sign": {"agree": 4, "disagree": 0}, "on_each_pair's_order": {"agree": 0, "disagree": 0, "too_close_to_tell": 6}, "mean_difference": 0.0125, "mean_absolute_difference_as_percent_of_the_mean_size": 4.4, "mean_absolute_difference_in_changes_between_members_as_percent_of_their_mean_size": null}, "PBEsol against r²SCAN": {"on_each_member's_sign": {"agree": 4, "disagree": 0}, "on_each_pair's_order": {"agree": 0, "disagree": 0, "too_close_to_tell": 6}, "mean_difference": 0.0075, "mean_absolute_difference_as_percent_of_the_mean_size": 2.6, "mean_absolute_difference_in_changes_between_members_as_percent_of_their_mean_size": null}}}, {"quantity": "N 1s binding energy from the Fermi level, in eV", "methods_and_checks": ["Plane-wave PAW DFT in VASP 6.6.1, as the difference of total energies with and without a core hole, corrected on a surface for the hole's periodic images. Each functional takes the same structure, which r²SCAN+rVV10 in our DFT code relaxed, mostly from a learned potential's proposal. Each element's binding energies are tied to one measured line, so the functionals' agreement on their size shows little, and it's their changes between members that test them. The runs have a frozen core, and on our test molecules r²SCAN's 2p shifts of Al, Si, P and S were on average 6 to 7% larger than all-electron PySCF's, by up to 0.6 eV, and some metals' were off by as large a share or more. A small shift whose initial- and final-state parts nearly cancel can be off by a larger one. A member with unlike atoms of an element gives the sort that its note names. Unless the quantity names an element, that atom can be of another element from one member to the next, as the one that binds comes first. Outside metals each face has its own zero, its vacuum level, so a change of binding energy between faces includes that of their potentials, and spectra wouldn't show it as it stands. Members can differ in their site and coverage, and their own records have the known errors."], "members": [{"member": "HfCp(NMe2)3", "note": "1s of N in C11H24HfN3 (which has no bond to the surface), bonded to H, 2 C and Hf; its own record has a doubt; its sort is unchecked against measurements. With a hole in every cell the work function is under 2 eV, so the species probably draws too many electrons.", "r²SCAN": 400.9, "RPBE": 400.89, "PBEsol": 400.84}, {"member": "Hf(NEtMe)4", "note": "1s of N in C12H33HfN4 (which has no bond to the surface), bonded to H, 2 C and Hf; its own record has a doubt; its sort is unchecked against measurements. With a hole in every cell the work function is under 2 eV, so the species probably draws too many electrons.", "r²SCAN": 400.53, "RPBE": 400.54, "PBEsol": 400.49}, {"member": "Hf(NEt2)4", "note": "1s of N in C16H41HfN4 (which has no bond to the surface), bonded to H, 2 C and Hf; its own record has a doubt; its sort is unchecked against measurements. With a hole in every cell the work function is under 2 eV, so the species probably draws too many electrons.", "r²SCAN": 400.8, "RPBE": 400.82, "PBEsol": 400.75}], "agreement": {"margin": 0.1, "all methods": {"on_each_member's_sign": {"agree": 3, "disagree": 0}, "on_each_pair's_order": {"agree": 2, "disagree": 0, "too_close_to_tell": 1}}, "RPBE against r²SCAN": {"on_each_member's_sign": {"agree": 3, "disagree": 0}, "on_each_pair's_order": {"agree": 2, "disagree": 0, "too_close_to_tell": 1}, "mean_difference": 0.00667, "mean_absolute_difference_as_percent_of_the_mean_size": 0.0, "mean_absolute_difference_in_changes_between_members_as_percent_of_their_mean_size": 8.1}, "PBEsol against r²SCAN": {"on_each_member's_sign": {"agree": 3, "disagree": 0}, "on_each_pair's_order": {"agree": 2, "disagree": 0, "too_close_to_tell": 1}, "mean_difference": -0.05, "mean_absolute_difference_as_percent_of_the_mean_size": 0.0, "mean_absolute_difference_in_changes_between_members_as_percent_of_their_mean_size": 5.4}}}]}